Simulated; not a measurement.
{"formula": "Bi2Ge2Te5", "space_group": "R3m", "property": "piezoelectric response", "method": {"name": "r²SCAN+rVV10, from the Berry phases and stresses of strained cells, the Born charges and the vibrations at Γ, at 0 K, with the response to a field in r²SCAN", "program": "dft", "known_error": "In our tests of r²SCAN on three crystals like wurtzite, d₃₃ was 2 to 20% from the measured one, and a soft crystal's coefficients, or those whose electrons' and atoms' parts largely cancel, can be much further off."}, "notes": ["The coefficients are the independent ones of one domain, in Voigt's notation, with x along a and y in the plane of a and b. e is for a held strain, and d for a free crystal. Both change sign in the inverted crystal.", "The remaining notes are on the crystal's structure and ground state.", "Without spin–orbit coupling, the gap in r²SCAN+rVV10 of a compound of Pb, Bi or Po can be far wider than the real one, as it is in PbTe and Bi₂Te₃.", "With spin–orbit coupling a gap in r²SCAN+rVV10 is usually too narrow, so it needn't be nearer the real one than the gap without."], "caution": "Some of these results are doubtful; see the notes after them.", "values": {"largest_longitudinal_e_C_per_m2": 0.74, "largest_longitudinal_d_pC_per_N": 22.1, "largest_shear_d_pC_per_N": 28.1, "size_of_hydrostatic_d_pC_per_N": 12.7, "largest_longitudinal_g_mV_m_per_N": 84.6, "largest_thickness_coupling_k2_percent": 5.2, "largest_shear_thickness_coupling_k2_percent": 3.9, "largest_clamped_film_e31f_C_per_m2": 0.8, "largest_harvesting_figure_GPa": 1.1, "e_C_per_m2": {"e15": -0.01, "e22": -0.6, "e31": 0.07, "e33": -0.74}, "d_pC_per_N": {"d15": -8.0, "d22": -12.9, "d31": 4.7, "d33": -22.1}, "elastic_constants_GPa": {"C11": 71.1, "C12": 22.6, "C13": 16.8, "C33": 40.6, "C44": 13.0, "C14": 3.7}}, "structure": {"cell": {"a": 4.264, "c": 54.364}, "sites": [["Bi", "3a", 0, 0, 0], ["Bi", "3a", 0, 0, 0.4108], ["Ge", "3a", 0, 0, 0.1944], ["Ge", "3a", 0, 0, 0.5936], ["Te", "3a", 0, 0, 0.1099], ["Te", "3a", 0, 0, 0.2999], ["Te", "3a", 0, 0, 0.5025], ["Te", "3a", 0, 0, 0.7045], ["Te", "3a", 0, 0, 0.9013]], "relaxed_in": "r²SCAN+rVV10", "starting_structure": "a calculated one from the Alexandria database"}, "ground_state": {"method": "r²SCAN+rVV10", "program": "dft", "energy_above_hull_meV_per_atom": 48, "magnetic_order": "none"}, "notes_on_the_results": {"notes": ["The longitudinal e is largest in size along c, at −0.74 C/m². Of that, −0.18 comes from the electrons with the atoms held, and −0.56 from the atoms' shifts.", "A plate's most nearly longitudinal thickness vibration has a coupling k² of up to 5.2%, with the plate's normal along c. Along it, the static permittivity with the cell held is 27.6, and the stiffness against stretching is 41 GPa. A shear thickness vibration's k² is up to 3.9%, with the normal along (x, y, z) = (0.00, −0.54, 0.84). Its motion is along (x, y, z) = (0.00, 0.70, 0.71), with an e of 0.52 C/m² in size and a stiffness at zero field of 18.3 GPa. The static permittivity along that normal is 41.0.", "In a film that its substrate holds in the plane, the transverse coefficient e₃₁,f, which is the charge on its faces for a stretch in the plane, is up to 0.80 C/m² in size, with the film's normal along (x, y, z) = (0.00, 1.00, 0.04). With that normal, e₃₁,f is +0.80 C/m² for a stretch along (x, y, z) = (1.00, 0.00, 0.00), against +0.11 for one across that. Of the +0.80, +0.67 comes from the electrons with the atoms held, and +0.13 from the atoms' shifts, to which the vibration at 78 cm⁻¹ (64% Te and 35% Bi, by kinetic energy) gives +0.18. The harvesting figure e₃₁,f²/ε is up to 1.1 GPa, with the normal along (x, y, z) = (0.00, 0.74, 0.68), where e₃₁,f is 0.72 C/m² in size and the film's relative permittivity is 52.8.", "In size, the largest longitudinal d is 22.1 pC/N, along c. The largest voltage coefficient g of a plate with electrodes on its faces, which is d over the free crystal's permittivity, both along its normal, is 84.6 mV m/N, along c. The largest shear coefficient of any cut is 28.1 pC/N in size, with the field along (x, y, z) = (0.00, −0.72, 0.70), and the shear in a plane that contains the field. The hydrostatic coefficient, which is the polarisation that an equal pressure on all sides gives, is 12.7 pC/N in size. For a field along the polar axis, in whichever sense gives the larger result, the least of the three principal strain coefficients is −4.7 pC/N.", "Spin–orbit coupling closes the gap in r²SCAN+rVV10, so these values, which leave it out, may be far off.", "The remaining notes are on the crystal's structure and ground state.", "Another structure of this formula, one from the Materials Project in space group P-3m1, lies 12 meV per atom below the crystal.", "Spin–orbit coupling takes the ground state's density of states at the Fermi level from 0.00 to 0.04 per eV per atom."]}, "run_times": {"this_property": ["r²SCAN+rVV10 finite-difference Γ-point phonons with their ground state (9 atoms, 169 k-points): 1.8 min on 16 vCPUs (AMD EPYC).", "r²SCAN DFPT permittivity and Born charges with their ground state (9 atoms, 169 k-points, 1,728-point k-mesh for the density and further k-points of its own for the field's response): 10 min on 16 vCPUs (AMD EPYC).", "r²SCAN+rVV10 single point with Berry-phase polarisation, 5 runs (9 atoms, 11×11×11 k-mesh): 2.8 to 6.7 min each on 16 vCPUs (AMD EPYC), summing to 26 min.", "Together these used 10 vCPU-hours."]}}